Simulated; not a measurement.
{"reaction": "[Si(OH)₄] + C₂H₄O₂ ⇌ [Si(C₂H₃O₂)(OH)₃] + H₂O", "what": "Exchange of hydroxide, oxide or water for C₂H₄O₂, to give Si(IV) with 1 × acetate, at a net charge of 0", "ligand": {"name": "acetate", "as_a_neutral_molecule": "C₂H₄O₂", "SMILES_without_its_movable_protons,_and_with_its_donors_numbered": "[O-:1]C(C)=[O:2]"}, "about": "An equilibrium in water at 25 °C and infinite dilution, of the sort that decides what wet etches, cleans and polishes dissolve and keep in solution. A complex here has one central atom, and is given in its lowest form found, with whatever number of bound waters that has. Ions and ligands are crossed to fill series, so many of these species would really precipitate, polymerise or react further, or form too slowly to be seen, and none of that is considered.", "series": ["Exchange of hydroxide, oxide or water for C₂H₄O₂, to give M(IV) with 1 × acetate, at a net charge of 0", "Exchange of hydroxide, oxide or water for L, with a charge of 0, to give Si(IV) with 1 × L, at a net charge of 0", "Exchange of hydroxide, oxide or water for C₂H₄O₂, to give Si(IV) with n × acetate, at a net charge of 0", "Exchange of hydroxide, oxide or water for C₂H₄O₂, to give Si(IV) with 1 × acetate, at a net charge of q"], "method": {"solvent": "There are two models of the water, both inside a continuum. The fuller one gives each solute 12 explicit outer waters, beyond any that are bound to its centre. The other has no outer waters. The continuum has no hydrogen bonds, and hydrates small or highly charged ions too weakly, so without outer waters a reaction that neutralises charge is often too favourable by many powers of ten.", "structures": "The learned potential OrbMol-v2, with a cheap continuum and corrections from DFT, searched the number of bound waters, the donors, the protons' places, the shape and the conformation. The lowest forms were then relaxed in B3LYP-D4 by PySCF, in C-PCM water with SMD's radii, with def2-SVP on H to F, def2-TZVP on heavier atoms (less the main groups' f functions), and diffuse functions on N, chalcogens and halogens. They were ranked by their free energy in ωB97M-V, the main method, less 8 kJ/mol for each bound water, which is our estimate of its gain from outer waters. The lowest was given outer waters, as were any close second and any likely form with one or two more bound waters, which may last only among outer ones. The lowest of those was then taken, by that method and the potential's vibrations, or by DFT's own where those were in doubt. It's used in every method. The model with no outer waters uses the form from which that cluster was begun, which needn't be its own lowest. Except under its clusters, a species is described below as it is with no outer waters.", "outer_waters": "The learned potential searched about 250 arrangements of the outer waters on that form, and B3LYP-D4 relaxed the whole of the likeliest cluster in which the solute keeps its protons and ligands. Its vibrations are from one-sided differences of DFT's forces, less the potential's estimate of their anharmonic error. A solute X has the chemical potential of X(H₂O)₁₂, less that of (H₂O)₁₂ at a twelfth of the liquid's concentration. One minimum so stands for the liquid's many arrangements. Bound waters may come off as it relaxes, which leaves more than 12 outer ones, and those further ones are subtracted at water's own chemical potential. The solute's conformation isn't searched again among the waters, so it may keep an inner hydrogen bond that they would really open. A free ligand, or an ion with only water's ligands, usually has the mean of two or three independent searches. Any CCSD(T) value with outer waters is ωB97M-V's, plus what CCSD(T) changes in the reaction without them, in which each proton is for this counted as H₃O⁺ less H₂O. There is none if a species has another form among the waters.", "free_energies": "All methods share the terms for nuclear motion: a rigid rotor with B3LYP-D4's unscaled harmonic vibrations, from differences of its forces, with Grimme's free-rotor entropy for modes under about 100 cm⁻¹. Small imaginary wavenumbers, which waters' nearly free turns often give, count as real. The terms include the spin's multiplicity and the symmetry number, which for a complex and its clusters is that of its donors on the nearest ideal polyhedron, halved if it's chiral and its ligand isn't. A linear complex has the whole molecule's, if that is larger. Other forms, conformers and orbital degeneracy aren't counted. Solutes are at 1 mol/L, and water is the pure liquid.", "energies": "Final energies are single points by PySCF, in the def2-TZVPD basis with density fitting, in SMD's continuum of water at 25 °C, with SMD18's radii for Br and I and at least 2 Å for each metal. Elements past Kr have def2's scalar-relativistic core potentials, and there is no other relativity, no spin–orbit coupling and no counterpoise correction. The second continuum is C-PCM, with 1.2 times the van der Waals radii (1.32 Å for H, and at least 2.4 Å for metals) and no surface tensions. The values in a vacuum are on the same structures. There most ions with two or more negative charges don't bind their last electrons, which only the basis holds in. CCSD(T) is a composite estimate of its basis limit in a vacuum, with ωB97M-V's solvation energy added: Hartree–Fock in quadruple zeta, MP2's correlation extrapolated from triple and quadruple zeta (both by PySCF), and Psi4's DLPNO-CCSD(T) less its local MP2 in triple zeta, with its normal cut-offs, but for a tight one on pairs and looser ones on triples. The bases are jun-cc-pV(n+d)Z for H, B to F and Al to Cl, cc-pwCVnZ for the d block, and aug-cc-pwCVnZ less its highest diffuse shell for the heavier p block, with core potentials from Cu on. The d block's outer cores and the heavier p block's d shells are correlated, and other cores are frozen. On 14 small reactions of ours, the local approximation was 0.014 eV (0.6% of their mean size) from canonical CCSD(T) on average, and at most 0.04 eV (3%), and bound every complex a little too weakly.", "water": "With outer waters, a water molecule's chemical potential is the step from (H₂O)₁₂ to (H₂O)₁₃, by the means of about 16 searches of each. Without them, it's that of one molecule in the continuum, at 55.34 mol/L.", "properties": "Charges, spins and Wiberg's bond orders are of ωB97M-V's orbitals in SMD, in intrinsic atomic orbitals that are built on the free atoms' Hartree–Fock orbitals. The frontier levels are that calculation's too, where the lowest empty one is often a diffuse state, and the dipole is about the centre of mass.", "tests": "Of 464 species that were searched again with twice the starts, 13 came out over 14 kJ/mol lower with outer waters, which is 2.5 powers of ten in a constant, and 13 as much higher. The largest fall was 25 kJ/mol. Of 925 searches of outer waters on ions that had several, 1 ended over 25 kJ/mol above their middle one, or the lower of two. Such a stray is left out, but wouldn't be noticed in a complex with a ligand, which nearly always has only one. In 189 reactions with no outer waters, ωB97M-V/def2-QZVPPD was 2.9 kJ/mol from the main method on average (4.2% of their free energies' mean size). In 189 reactions with no outer waters, ωB97M-V by Psi4 was 0.9 kJ/mol from the main method on average (1.3% of their free energies' mean size).", "runs": "The runs below include those on rival forms, whose warnings needn't apply to the forms that are used."}, "results": [{"model": "with 12 outer waters", "equation": "[Si(OH)₄] + C₂H₄O₂ ⇌ [Si(C₂H₃O₂)(OH)₃] + H₂O", "known_error": "We found too few measured constants of this sort to check it. As a rough guide, this is the check of our binding constants. Against 553 binding constants that were measured, or follow from measured constants, ωB97M-V's values with 12 outer waters were 2.5 powers of ten off on average (50% of their mean size), with a mean error of +1.8.", "scatter": "Independent searches of one solute's outer waters scatter by about 6 kJ/mol, which here is a standard deviation of about 1.3 in the value.", "log₁₀ K of exchange": {"ωB97M-V": -2.9, "PBE0-D3(BJ)": -3.2, "r²SCAN-D4": -3.5, "CCSD(T)": -2.8}, "agreement": "The 4 methods agree in sign, and span 0.7, or 24% of ωB97M-V's value. They share the structures and the model of the water, whose errors aren't in that spread."}, {"model": "with no outer waters", "equation": "[Si(OH)₄] + C₂H₄O₂ ⇌ [Si(C₂H₃O₂)(OH)₃] + H₂O", "known_error": "We found too few measured constants of this sort to check it. As a rough guide, this is the check of our binding constants. Against 553 binding constants that were measured, or follow from measured constants, ωB97M-V's values with no outer waters were 9.3 powers of ten off on average (185% of their mean size), with a mean error of +9.3.", "log₁₀ K of exchange": {"ωB97M-V": -3.3, "PBE0-D3(BJ)": -3.6, "r²SCAN-D4": -3.5, "LC-ωPBE-D3(BJ)": -3.4, "CCSD(T)": -3.3}, "agreement": "The 5 methods agree in sign, and span 0.3, or 9% of ωB97M-V's value. They share the structures and the model of the water, whose errors aren't in that spread.", "in_another_continuum": {"ωB97M-V in C-PCM": -3.4}}], "free_energy's_parts_kJ_per_mol": {"ωB97M-V energy in a vacuum": 1.5, "ωB97M-V SMD solvation": 8.8, "B3LYP-D4 nuclear motion, with spin and symmetry": 8.9, "total with no outer waters": 19.1, "ωB97M-V change to the model with outer waters": -2.7, "total with 12 outer waters": 16.4}, "species": [{"species": "[Si(OH)₄]", "spin": "singlet", "coordination_number": 4, "shape": "tetrahedral", "bonds_to_the_centre": [{"donor": "OH", "B3LYP-D4_lengths_Å": [1.635, 1.635, 1.635, 1.635], "ωB97M-V_bond_orders": [0.75, 0.75, 0.75, 0.75]}], "ωB97M-V_charges_e": {"Si": 1.97, "OH, on average": -0.49}, "most_positive_proton": {"on": "O", "ωB97M-V_charge_e": 0.426, "B3LYP-D4_bond_length_Å": 0.969}, "ωB97M-V_levels_eV": {"highest filled": -11.396, "lowest empty": 0.559}, "ωB97M-V_dipole_D": 0.03, "ωB97M-V_SMD_solvation_energy_kJ_per_mol": -68.9, "CCSD_T1_diagnostic": 0.011, "B3LYP-D4_zero_point_energy_kJ_per_mol": 148.4, "B3LYP-D4_symmetric_stretch_of_the_bonds_to_the_centre_cm⁻¹": 768, "symmetry_number": 12, "searched": {"relaxations by the learned potential": 264, "constitutions ranked by DFT": 4, "forms that DFT began to relax": 3}, "its_clusters_with_outer_waters": [{"hydrogen_bonds_given_to_the_outer_waters": 4, "hydrogen_bonds_taken_from_them": 5, "ωB97M-V_charge_on_them_e": 0.13, "B3LYP-D4_bonds_to_the_centre_Å": {"OH": [1.63, 1.635, 1.639, 1.642]}, "ωB97M-V_chemical_potential_less_that_with_no_outer_waters_kJ_per_mol": 4.4}, {"hydrogen_bonds_given_to_the_outer_waters": 4, "hydrogen_bonds_taken_from_them": 4, "ωB97M-V_charge_on_them_e": 0.17, "B3LYP-D4_bonds_to_the_centre_Å": {"OH": [1.634, 1.635, 1.635, 1.64]}, "ωB97M-V_chemical_potential_less_that_with_no_outer_waters_kJ_per_mol": -0.4}, {"hydrogen_bonds_given_to_the_outer_waters": 4, "hydrogen_bonds_taken_from_them": 4, "ωB97M-V_charge_on_them_e": 0.17, "B3LYP-D4_bonds_to_the_centre_Å": {"OH": [1.622, 1.634, 1.637, 1.65]}, "ωB97M-V_chemical_potential_less_that_with_no_outer_waters_kJ_per_mol": -0.3}]}, {"species": "C₂H₄O₂", "spin": "singlet", "the_ligands'_movable_protons_are_on": {"carboxyl O": 1}, "most_positive_proton": {"on": "O", "ωB97M-V_charge_e": 0.427, "B3LYP-D4_bond_length_Å": 0.976}, "ωB97M-V_most_negative_donor's_charge_e": -0.61, "ωB97M-V_levels_eV": {"highest filled": -10.77, "lowest empty": 0.988}, "ωB97M-V_dipole_D": 2.73, "ωB97M-V_SMD_solvation_energy_kJ_per_mol": -27.4, "CCSD_T1_diagnostic": 0.0145, "B3LYP-D4_zero_point_energy_kJ_per_mol": 159.4, "symmetry_number": 1, "searched": {"relaxations by the learned potential": 132, "constitutions ranked by DFT": 1, "forms that DFT began to relax": 3}, "its_clusters_with_outer_waters": [{"hydrogen_bonds_given_to_the_outer_waters": 1, "hydrogen_bonds_taken_from_them": 2, "ωB97M-V_charge_on_them_e": 0.03, "ωB97M-V_chemical_potential_less_that_with_no_outer_waters_kJ_per_mol": 9.3}, {"hydrogen_bonds_given_to_the_outer_waters": 1, "hydrogen_bonds_taken_from_them": 3, "ωB97M-V_charge_on_them_e": -0.03, "ωB97M-V_chemical_potential_less_that_with_no_outer_waters_kJ_per_mol": 13.1}, {"hydrogen_bonds_given_to_the_outer_waters": 1, "hydrogen_bonds_taken_from_them": 2, "ωB97M-V_charge_on_them_e": 0.03, "ωB97M-V_chemical_potential_less_that_with_no_outer_waters_kJ_per_mol": 9.5}]}, {"species": "[Si(C₂H₃O₂)(OH)₃]", "spin": "singlet", "coordination_number": 4, "shape": "tetrahedral", "bonds_to_the_centre": [{"donor": "carboxyl O of C₂H₃O₂", "B3LYP-D4_lengths_Å": [1.681], "ωB97M-V_bond_orders": [0.61]}, {"donor": "OH", "B3LYP-D4_lengths_Å": [1.618, 1.626, 1.626], "ωB97M-V_bond_orders": [0.78, 0.77, 0.77]}], "ωB97M-V_charges_e": {"Si": 1.97, "C₂H₃O₂": -0.54, "OH, on average": -0.48}, "most_positive_proton": {"on": "O", "ωB97M-V_charge_e": 0.433, "B3LYP-D4_bond_length_Å": 0.969}, "ωB97M-V_levels_eV": {"highest filled": -10.898, "lowest empty": 0.65}, "ωB97M-V_dipole_D": 0.97, "ωB97M-V_SMD_solvation_energy_kJ_per_mol": -56.7, "CCSD_T1_diagnostic": 0.0132, "B3LYP-D4_zero_point_energy_kJ_per_mol": 245.2, "symmetry_number": 3, "searched": {"relaxations by the learned potential": 528, "constitutions ranked by DFT": 23, "forms that DFT began to relax": 12}, "other_forms": [{"form": "[Si(C₂H₃O₂)(OH)₃(H₂O)]", "spin": "singlet", "shape": "trigonal bipyramidal", "donors": {"carboxyl O of C₂H₃O₂": 1, "OH": 3, "H₂O": 1}, "free_energy_above_it_with_no_outer_waters_kJ_per_mol": {"ωB97M-V": 37.5, "PBE0-D3(BJ)": 37.3, "r²SCAN-D4": 34.1, "LC-ωPBE-D3(BJ)": 39.4}}], "B3LYP-D4_harmonic_wavenumbers_cm⁻¹": "46 73 95 100 140 213 243 287 290 301 321 373 415 604 627 738 758 776 796 868 939 960 993 1023 1048 1271 1372 1408 1418 1729 3050 3130 3181 3797 3802 3813", "B3LYP-D4_atoms_Å": "Si 0.000 0.000 0.000; O -1.477 -0.143 -2.509; C -0.372 -0.658 -2.558; C 0.231 -1.316 -3.757; O 0.429 -0.675 -1.478; H 0.459 -2.365 -3.514; H 1.184 -0.822 -4.002; H -0.455 -1.264 -4.610; O 1.318 -0.320 0.883; O -0.187 1.610 -0.138; O -1.287 -0.765 0.636; H -0.980 1.970 -0.565; H 1.354 -0.071 1.818; H -2.172 -0.613 0.270", "its_clusters_with_outer_waters": [{"hydrogen_bonds_given_to_the_outer_waters": 3, "hydrogen_bonds_taken_from_them": 4, "ωB97M-V_charge_on_them_e": 0.14, "B3LYP-D4_bonds_to_the_centre_Å": {"carboxyl O of C₂H₃O₂": [1.683], "OH": [1.617, 1.623, 1.631]}, "ωB97M-V_chemical_potential_less_that_with_no_outer_waters_kJ_per_mol": 0.2}], "the_first_cluster's_B3LYP-D4_atoms_Å": "Si 0.000 0.000 0.000; O -1.054 -0.187 -2.814; C 0.152 -0.329 -2.683; C 1.108 -0.611 -3.799; O 0.751 -0.238 -1.487; H 1.632 -1.558 -3.594; H 1.870 0.183 -3.831; H 0.578 -0.669 -4.757; O 1.271 0.036 1.000; O -0.796 1.423 0.040; O -0.991 -1.257 0.267; H -1.694 1.437 -0.407; H 1.110 0.263 1.976; H -1.973 -1.097 0.449; O -4.715 -3.199 1.028; H -5.457 -3.228 1.650; H -4.028 -3.801 1.415; O -3.500 -0.786 0.801; H -3.995 -1.640 0.906; H -3.441 -0.379 1.699; O 1.955 -4.041 2.195; H 2.336 -4.147 3.080; H 2.459 -3.292 1.786; O -2.749 -4.784 2.071; H -1.930 -4.226 2.128; H -2.518 -5.512 1.475; O 0.754 0.667 3.476; H 0.119 1.400 3.322; H 0.187 -0.065 3.826; O -3.028 0.368 3.249; H -3.763 0.654 3.811; H -2.492 1.180 3.067; O -1.022 -1.284 4.256; H -0.879 -1.979 3.564; H -1.805 -0.770 3.951; O -3.145 1.117 -1.172; H -2.747 0.622 -1.911; H -3.467 0.423 -0.552; O -1.281 2.378 2.599; H -1.444 3.330 2.680; H -1.119 2.202 1.644; O -0.616 -3.114 2.267; H -0.668 -2.496 1.503; H 0.307 -3.473 2.261; O 3.233 -1.915 1.037; H 2.558 -1.200 0.974; H 3.501 -2.088 0.121; O -1.390 -2.464 6.718; H -1.287 -2.055 5.825; H -2.075 -3.139 6.601"}], "run_times": ["a search by a learned potential (OrbMol-v2, with a cheap continuum), with single points by B3LYP-D4 in C-PCM water in PySCF, 4 runs (3 to 20 atoms): 18 to 192 s each on 8 vCPUs (AMD EPYC, Intel Xeon).", "relaxation of the likeliest forms by B3LYP-D4 in C-PCM water, in PySCF, 3 runs (3 to 9 atoms): 17 to 66 s each on 4 vCPUs (AMD EPYC).", "a search by a learned potential (OrbMol-v2, with a cheap continuum), with single points and forces by B3LYP-D4 in C-PCM water in PySCF, 3 runs (15 to 20 atoms): 92 to 398 s each on 8 vCPUs (AMD EPYC, Intel Xeon).", "vibrations by B3LYP-D4 in C-PCM water, in PySCF, 3 runs (3 to 9 atoms): 5 to 109 s each on 4 vCPUs (AMD EPYC).", "def2-TZVPD single points in PySCF, in four functionals in SMD water, and in ωB97M-V also in C-PCM and a vacuum, 10 runs (3 to 17 atoms): 11 to 300 s each on 4 vCPUs (AMD EPYC).", "a search for forms with more bound waters by a learned potential (OrbMol-v2, with a cheap continuum), with single points by B3LYP-D4 in C-PCM water in PySCF, 2 runs (15 to 20 atoms): 43 to 74 s each on 8 vCPUs (AMD EPYC).", "a search of outer waters by a learned potential (OrbMol-v2, with a cheap continuum), 7 runs (44 to 50 atoms): 580 to 1,088 s each on 32 vCPUs (AMD EPYC).", "relaxation with outer waters by B3LYP-D4 in C-PCM water, in PySCF, 7 runs (44 to 50 atoms): 288 to 536 s each on 16 vCPUs (AMD EPYC).", "vibrations with outer waters by B3LYP-D4 in C-PCM water, in PySCF, 8 runs (44 to 50 atoms): 1,165 to 1,595 s each on 32 vCPUs (AMD EPYC, Intel Xeon).", "def2-TZVPD single points in PySCF, in three functionals in SMD water, 4 runs (45 to 50 atoms): 548 to 907 s each on 16 vCPUs (AMD EPYC, Intel Xeon).", "def2-TZVPD single points in PySCF, in three functionals in SMD water, 3 runs (44 atoms): 1,020 to 1,484 s each on 8 vCPUs (AMD EPYC, Intel Xeon).", "relaxation of the likeliest forms by B3LYP-D4 in C-PCM water, in PySCF, 3 runs (14 to 17 atoms): 87 to 296 s each on 8 vCPUs (AMD EPYC, Intel Xeon).", "vibrations by B3LYP-D4 in C-PCM water, in PySCF, 2 runs (14 to 17 atoms): 164 to 171 s each on 16 vCPUs (AMD EPYC, Intel Xeon)."]}